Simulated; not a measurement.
{"formula": "SrAlF5", "space_group": "P2_1/c", "property": "point defect", "of": {"defect": "Be on Al's site", "site": ["Al", "4e", 0.2961, 0.206, 0.6641]}, "method": {"name": "HSE06 supercell at one k-point, with the atoms held where r²SCAN left them after a search in PBEsol, and corrected for its size", "program": "VASP 6.6.1, with our DFT code for the band gap and the permittivities, and pydefect 0.10.1 for the correction"}, "notes": ["Each charge's spin was chosen at a k-point that splits degenerate levels, and in PBEsol unless another came close there, so a higher one may be the true one. Only the nearest neighbours are listed, so longer bonds may be left out.", "The remaining notes are on the crystal's structure and ground state.", "The gap of a halide in r²SCAN is typically 25 to 35% too narrow, by our tests."], "caution": "Some of these results are doubtful; see the notes after them.", "values": {"host_band_gap_eV": 9.82, "stable_charges": [1, 0, -1], "transition_levels": [{"charges": "+1/0", "above_valence_band_eV": 1.32, "below_conduction_band_eV": 8.49}, {"charges": "0/-1", "above_valence_band_eV": 1.43, "below_conduction_band_eV": 8.39}]}, "structure": {"cell": {"a": 8.93, "b": 7.446, "c": 13.425, "beta": 127.51}, "sites": [["Sr", "4e", 0.1752, 0.2183, 0.3595], ["Sr", "4e", 0.2642, 0.7202, 0.5395], ["Al", "4e", 0.2961, 0.206, 0.6641], ["Al", "4e", 0.3052, 0.6962, 0.3133], ["F", "4e", 0.0747, 0.2142, 0.6367], ["F", "4e", 0.1179, 0.7303, 0.1507], ["F", "4e", 0.1517, 0.5616, 0.3314], ["F", "4e", 0.2226, 0.611, 0.8489], ["F", "4e", 0.2295, 0.0511, 0.5428], ["F", "4e", 0.2392, 0.1111, 0.0604], ["F", "4e", 0.3704, 0.0122, 0.7757], ["F", "4e", 0.3978, 0.1628, 0.3023], ["F", "4e", 0.458, 0.6901, 0.7865], ["F", "4e", 0.4906, 0.6811, 0.4766]], "relaxed_in": "r²SCAN", "starting_structure": "a measured one from the Crystallography Open Database"}, "ground_state": {"method": "r²SCAN", "program": "our DFT code", "energy_above_hull_meV_per_atom": 0, "magnetic_order": "none"}, "notes_on_the_results": {"notes": ["Charges from +3 to −1 were calculated, in a supercell of 112 atoms whose images lie 11.6 Å apart. There, at one mean-value k-point, away from Γ, VASP relaxed 22 defect structures with PBEsol, and then, with r²SCAN, the best at each charge that the defect held. A relaxation stops, often at its first step in the second functional, once it is predicted to gain under 4 meV more in the first or 8 meV in the second, and that gain is counted. One that runs out of steps may have up to 50 meV left. The size correction (after Kumagai and Oba) uses a static permittivity of 6.6 to 7.2 by axis. Of two sites it is on the one that is lowest at a charge of −1, by 0.11 eV in PBEsol. Its other charges were started only there, and on another site its levels may differ.", "VASP then ran HSE06 on three of the defect's structures and on the perfect cell, with the atoms held. Those are the states that were stable in r²SCAN or might become so, and the hybrid hasn't tested any other charge. The valence-band top is the perfect cell's highest level, moved by r²SCAN's step from its k-point to the true top, and the gap of 9.8 eV is HSE06's by our DFT code.", "As the Fermi level rises through the gap, the defect's charge goes from +1 to 0, then −1. (+1/0) lies 1.32 eV above the valence-band top and 8.49 eV below the conduction-band bottom. (0/−1) lies 1.43 eV above the valence-band top and 8.39 eV below the conduction-band bottom.", "Counting from the valence-band top, the study from r²SCAN's energies, in the same gap, has (+1/0) at 1.21 eV; (0/−1) at 1.85 eV.", "At a charge of −1, it has 4 F at 1.58 to 1.62 Å, where Al had 6 F at 1.78 to 1.89 Å (of which 2 F are now 2.46 to 2.62 Å away), and lies 0.5 Å off the site. At a charge of 0, with one unpaired electron and 85% of the atoms' spin on two F, it has 4 F at 1.55 to 1.64 Å, where Al had 6 F at 1.78 to 1.89 Å (of which 2 F are now 2.60 to 2.72 Å away), and lies 0.6 Å off the site. At a charge of +1, with two unpaired electrons and 96% of the atoms' spin on three F, it has 4 F at 1.49 to 1.66 Å, where Al had 6 F at 1.78 to 1.89 Å (of which 2 F are now 2.61 to 2.82 Å away), and lies 0.7 Å off the site, and one F atom has moved 1.8 Å off its site.", "At a charge of 0, HSE06 leaves a force of 1.2 eV/Å, net of any in the perfect cell, on an atom, so that state might gain up to some tenths of an eV by relaxing.", "In r²SCAN another spin lay about as low at a charge of +1. The hybrid wasn't run with that spin, so such a charge may be more stable than it seems here.", "The charge 0 is stable by only 0.05 eV, which is within this method's error, so it may not be stable at all. In the study in r²SCAN, the last hole at a charge of +1 is bound hardly more deeply, if at all, than one that traps itself in the perfect crystal, which gains 1.99 eV with its self-interaction avoided. So it may belong or pass to the host, and that charge may not be stable. HSE06 often makes so wide a gap too narrow, by a few tenths of an eV or, in the widest, by over 2 eV, so levels may lie further from one edge or both than is given, and one just inside the true gap may be missed."], "on_the_method": {"known_error": "Only two deep acceptors' levels were checked, which were 0.06 and 0.13 eV deeper than measured."}}, "run_times": {"this_property": ["Our DFT code, r²SCAN single point (56 atoms, 18 k-points): 13 s on 16 vCPUs (Intel Xeon).", "Our DFT code, HSE06 single point with band energies (56 atoms, 8 k-points, bands at 2 k-points): 1.7 min on 32 vCPUs (AMD EPYC).", "Our DFT code, r²SCAN single point with band energies (56 atoms, 36 k-points, bands at 4 k-points): 33 s on 16 vCPUs (Intel Xeon).", "Our DFT code, r²SCAN DFPT Γ-point phonons, permittivity and Born charges with their ground state (56 atoms, 18 k-points, further k-points of its own for the field's response): 5.7 min on 16 vCPUs (Intel Xeon).", "pydefect, finite-size charge corrections, 26 runs: 2 to 3 s each on 4 vCPUs, summing to 63 s.", "Its runs, timed or not, include those on the perfect crystal, and the semilocal search for the defect's structures."]}}